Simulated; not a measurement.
{"formula": "PrCrTeO6", "space_group": "P-31c", "property": "surface energy and band edges", "of": {"face": "(1 0 -1 2)", "termination": "2 O, with 2 O at 0.17 Å and CrTe at 0.58 Å beneath it as cut"}, "method": {"name": "r²SCAN+U (U = 1 eV on Cr) on a slab, with HSE06 for the band edges that are marked so", "program": "our DFT code"}, "notes": ["The cut breaks 5.7 Pr–O (2.43 Å), 2.8 Cr–O (1.99 Å) and 2.8 Te–O (1.93 Å) bonds per nm², for the two new faces together.", "With a U, the d or f electrons at a face may have several states, and no other was sought.", "The slab is bare and stoichiometric. A learned potential (PET-OMat) chose its cut and starting positions, from which r²SCAN+U relaxed it, with its middle held.", "The values leave out spin–orbit coupling.", "The remaining notes are on the crystal's structure and ground state.", "Pr is calculated as trivalent, with its 4f electrons held in the core, so their moment and levels are left out. Its PAW file is pslibrary's, regenerated with an added f projector that was set by agreement with VASP.", "Pr's filled 4f level can really lie above the anions' bands, and narrow the gap greatly.", "In our tests on oxides, the gap in r²SCAN with a U missed measured ones by 0.5 eV on average, and was about as often too wide as too narrow.", "The ground state's values with spin–orbit coupling are our DFT code's without it, plus the changes that VASP finds in r²SCAN+U, since our DFT code can't add it with our PAW files that hold 4f electrons in the core.", "r²SCAN+U can choose the wrong magnetic order, or give one to a crystal that really has none."], "caution": "Some of these results are doubtful; see the notes after them.", "structure": {"cell": {"a": 5.167, "c": 10.298}, "sites": [["Pr", "2b", 0, 0, 0], ["Cr", "2c", "1/3", "2/3", 0.25], ["Te", "2d", "2/3", "1/3", 0.25], ["O", "12i", 0.0089, 0.3747, 0.6452]], "relaxed_in": "r²SCAN+U (U = 1 eV on Cr)", "starting_structure": "a calculated one from the Materials Project", "slab": {"atoms": 108, "thickness_A": 20.3, "surface_cell": {"a": 5.17, "b": 13.64, "gamma": 90.0}}}, "values": {"surface_energy_J_per_m2": null, "ionisation_energy_eV": null, "electron_affinity_eV": null}, "ground_state": {"method": "r²SCAN+U", "program": "our DFT code", "energy_above_hull_meV_per_atom": 0, "magnetic_order_without_4f_moments": "antiferromagnetic"}, "notes_on_the_results": {"notes": ["The slab, or the cell that it's set against, may not have kept the crystal's state of spins and orbitals, since the slab has under a quarter of that cell's gap. So its figures are unreliable, and none is given as a value."], "on_the_method": {"known_error": "None applies, since it gives no value."}}, "run_times": {"this_property": ["The learned potential PET-OMat, first guess at the structure, which DFT may not use (36 atoms): 7 s on 4 vCPUs (Intel Xeon).", "The learned potential PET-OMat, screening and relaxations of candidate slabs, 4 runs: from 2.6 min (at most 96 atoms, 1 face) to 14 min (at most 200 atoms, 9 faces) on 16 vCPUs, summing to 23 min.", "Our DFT code, r²SCAN+U relaxation in a fixed cell, 5 runs (spin-polarised, cell with vacuum): from 51 s (36 atoms, 8 k-points, 7 steps) to 4.7 min (108 atoms, 10 k-points, 6 steps) on 16 vCPUs, summing to 13 min.", "Our DFT code, r²SCAN+U single point, 8 runs (spin-polarised): from 21 s (36 atoms, 36 k-points) to 3.8 min (72 atoms, 18 k-points, cell with vacuum) on 16 vCPUs (AMD EPYC), summing to 14 min.", "Our DFT code, r²SCAN+U single point, 2 runs (36 atoms, spin-polarised): 57 s (24 k-points) and 3.1 min (90 k-points) on 4 vCPUs (Intel Xeon 6975P-C).", "Our DFT code, r²SCAN+U single point with band energies, 4 runs (spin-polarised): from 14 s (36 atoms, 18 k-points, bands at 1 k-point) to 4.3 min (108 atoms, 18 k-points, bands at 22 k-points, cell with vacuum) on 16 vCPUs (AMD EPYC), summing to 8.7 min.", "Our DFT code, HSE06 single point with band energies (36 atoms, 18 k-points, bands at 4 k-points, spin-polarised): 8.5 min on 16 vCPUs (AMD EPYC).", "Our DFT code, HSE06 single point, 2 runs (72 atoms, spin-polarised, cell with vacuum): 70 min (6 k-points) and 3.7 h (8 k-points) on 32 vCPUs (AMD EPYC).", "Together these used 174 vCPU-hours.", "These runs were for 3 cuts of its faces together."]}}